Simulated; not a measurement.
{"formula": "LaYC", "space_group": "C2/m", "property": "relaxed structure and formation energy", "method": {"name": "r²SCAN+rVV10", "program": "dft", "known_error": "On layered crystals in our tests, it missed measured formation enthalpies by 0.08 eV per atom and volumes by 1.9% on average. Its competing phases and elements may have used any of our builds. Put on one zero, their energies agreed within 0.13 meV per atom in nine of ten, but about one magnetic run in fifty ended in another state."}, "notes": ["A learned potential took the relaxation's first steps, and DFT finished it. No distortion of lower symmetry was looked for, except any that an order of spins or orbitals brings, so the crystal may be unstable against one.", "In our tests the cohesive energies of 22 transition metals missed by 0.4 eV per atom on average, and a compound carries its elements' errors in proportion.", "The states at the Fermi level are averaged over about 0.1 eV.", "Our list of phases has no other structure of this formula, so none was compared."], "values": {"formation_energy_eV_per_atom": -0.29, "energy_above_hull_meV_per_atom": 34, "cohesive_energy_eV_per_atom": 5.72, "band_gap_eV": 0.0, "states_at_fermi_level_per_eV_per_atom": 0.61, "unenhanced_sommerfeld_coefficient_mJ_per_K2_per_mol_of_atoms": 1.45, "density_g_per_cm3": 5.24, "volume_Å3_per_atom": 25.34, "magnetic_order": "ferrimagnetic", "kind_of_order_is_decided_in_this_method": true, "net_moment_μB_per_formula_unit": 0.15, "dimensions_of_bonding": 2, "is_polar": false, "nearest_neighbours_Å": {"Y–C": 2.47, "La–C": 2.62}, "neighbours": {"La": "3 C (2 at 2.62 and 1 at 2.66 Å), 5 Y (1 at 3.51, 2 at 3.66 and 2 at 3.76 Å) and 4 La (2 at 3.62 and 2 at 3.68 Å)", "Y": "3 C at 2.47 Å, 4 Y (2 at 3.39 and 2 at 3.68 Å) and 5 La (1 at 3.51, 2 at 3.66 and 2 at 3.76 Å)", "C": "3 Y at 2.47 Å and 3 La (2 at 2.62 and 1 at 2.66 Å) [CY₃La₃ octahedron, angles 87 to 97°]"}, "lowest_mixture_of_other_formulas": [{"formula": "La2C", "space_group": "R-3m", "share_of_atoms": 0.5, "formation_energy_eV_per_atom": -0.22, "structure_is_by_analogy": true}, {"formula": "Y2C", "space_group": "R-3m", "share_of_atoms": 0.5, "formation_energy_eV_per_atom": -0.428, "structure_is_from": "the Materials Project"}], "energy_above_that_mixture_meV_per_atom": 34}, "structure": {"cell": {"a": 12.994, "b": 3.681, "c": 6.439, "beta": 99.12}, "sites": [["La", "4i", 0.137, 0, 0.3753], ["Y", "4i", 0.3537, 0, 0.1126], ["C", "4i", 0.2464, 0, 0.7606]], "relaxed_in": "r²SCAN+rVV10", "before_relaxation": {"source": "a calculated one from the Alexandria database", "space_group": "C2/m", "cell": {"a": 13.295, "b": 3.664, "c": 6.4, "beta": 99.33}, "sites": [["La", "4i", 0.1387, 0, 0.3755], ["Y", "4i", 0.3513, 0, 0.1162], ["C", "4i", 0.2479, 0, 0.7586]]}}, "notes_on_the_results": {"notes": ["The hull is built from a list of measured and predicted phases of these elements, in the same method. Most of those were relaxed by a learned potential and then loosely by DFT, which in a few left the potential's cell as it was. Unlike the crystal, the competing phases and elements weren't searched for opposed orders of spins that no one atom holds, which could lower some of them.", "Through its 3 C, La shares edges with 2 La and 1 Y, and corners with 2 La (La–C–La 89°) and 7 Y. Through its 3 C, Y shares edges with 1 La and 2 Y, and corners with 7 La and 2 Y (Y–C–Y 97°).", "The strongest bonds, judged by their lengths, form layers, and the shortest contact between those is La–La at 4.13 Å.", "The formation energy is relative to double hcp La, hcp Y (ferromagnetic in r²SCAN+rVV10, unlike the real metal; the moments lower that metal by about 40 meV per Y atom) and graphite.", "Each spin is spread over several atoms or lies between them. The spin density's absolute value adds up to 0.58 μB per formula unit, and the moments within atomic spheres, without their signs, to 0.04. The state that counts as parallel spins has a net moment of 0.60 μB per formula unit. DFT often gives a metal weak moments that the real one lacks, so this one's may not be real.", "Another opposed order of its spins, which wasn't relaxed, may lie as low, and would have somewhat different moments and bands."]}, "run_times": {"relaxation_and_ground_state": ["The learned potential PET-MAD, first guess at the structure, which DFT may not use (6 atoms): 17 s on 4 vCPUs (AMD EPYC).", "r²SCAN+rVV10 single point, 2 runs (6 atoms): 18 s (240 k-points, light settings) and 26 s (72 k-points, spin-polarised) on 4 vCPUs (Intel Xeon).", "r²SCAN+rVV10 single point, 13 runs: from 7 s (6 atoms, 240 k-points, spin-polarised, light settings) to 29 s (12 atoms, 120 k-points, spin-polarised, light settings) on 16 vCPUs, summing to 3.5 min.", "r²SCAN+rVV10 relaxation, 4 runs (6 atoms): from 5 s (240 k-points, 3 steps) to 27 s (270 k-points, spin-polarised, 2 steps) on 16 vCPUs, summing to 69 s.", "r²SCAN+rVV10 single point, 18 runs (spin-polarised): from 14 s (6 atoms, 120 k-points, light settings) to 7.8 min (12 atoms, 320 k-points) on 4 vCPUs (Intel Xeon), summing to 23 min.", "r²SCAN+rVV10 single point, 2 runs (12 atoms, 320 k-points, spin-polarised): 91 s to 4.7 min each on 16 vCPUs (Intel Xeon).", "r²SCAN+rVV10 relaxation, 3 runs (12 atoms, spin-polarised, 4 steps): from 51 s (150 k-points) to 3.7 min (320 k-points) on 16 vCPUs (Intel Xeon), summing to 7.7 min.", "r²SCAN+rVV10 single point with band energies (12 atoms, 320 k-points, bands at 409 k-points, spin-polarised): 3.3 min on 16 vCPUs (Intel Xeon).", "Together these used 7.4 vCPU-hours."]}}